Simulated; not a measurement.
{"formula": "C8H6MoO3", "space_group": "P2_1/c", "property": "relaxed structure and formation energy", "method": {"name": "r²SCAN+rVV10", "program": "dft", "known_error": "On molecular and organic crystals with hydrogen in our tests, none with a Hubbard U, it put 14 formation energies 0.1 eV per atom below their measured enthalpies, and made volumes 5% too small, on average. Its competing phases and elements may have used any of our builds. Put on one zero, their energies agreed within 0.13 meV per atom in nine of ten, but about one magnetic run in fifty ended in another state."}, "notes": ["The hull is built from a list of measured and predicted phases of these elements, in the same method. Most of those were relaxed by a learned potential and then loosely by DFT, which in a few left the potential's cell as it was.", "In our tests the cohesive energies of 22 transition metals missed by 0.4 eV per atom on average, and a compound carries its elements' errors in proportion.", "The formation energy leaves out zero-point energy, which matters with so much hydrogen.", "The cohesive energy is relative to free atoms, and not to free molecules.", "An organic compound can lie far above the hull and still keep, since its bonds change only over high barriers.", "The groups are judged by their atoms' distances, and leave out bonds to metals.", "A label such as H1 counts that element's sites, in the structure's order.", "The formation energy is relative to bcc Mo, H₂ molecules, graphite and O₂ molecules.", "Our list of phases has no other structure of this formula, so none was compared.", "In a crystal of molecules, the gap in r²SCAN+rVV10 was typically 35 to 45% narrower than by G₀W₀ in our tests."], "structure": {"cell": {"a": 10.948, "b": 7.496, "c": 11.315, "beta": 118.12}, "sites": [["Mo", "4e", 0.2363, 0.006, 0.2329], ["H", "4e", 0.1723, 0.6071, 0.1714], ["H", "4e", 0.1967, 0.6977, 0.4842], ["H", "4e", 0.2293, 0.008, 0.3808], ["H", "4e", 0.3885, 0.6837, 0.4103], ["H", "4e", 0.4288, 0.4992, 0.609], ["H", "4e", 0.4522, 0.0736, 0.6279], ["C", "4e", 0.0509, 0.5136, 0.7189], ["C", "4e", 0.1429, 0.1951, 0.0976], ["C", "4e", 0.2546, 0.6997, 0.1891], ["C", "4e", 0.2669, 0.6962, 0.5905], ["C", "4e", 0.3114, 0.2192, 0.3432], ["C", "4e", 0.3687, 0.7592, 0.8155], ["C", "4e", 0.3898, 0.591, 0.6563], ["C", "4e", 0.4527, 0.6307, 0.7954], ["O", "4e", 0.0563, 0.0288, 0.7859], ["O", "4e", 0.0897, 0.1914, 0.5216], ["O", "4e", 0.3573, 0.1574, 0.9112]], "relaxed_in": "r²SCAN+rVV10", "before_relaxation": {"source": "a measured one from the Crystallography Open Database", "space_group": "P2_1/c", "cell": {"a": 11.145, "b": 7.586, "c": 11.617, "beta": 117.94}, "sites": [["Mo", "4e", 0.2381, 0.0103, 0.2352], ["H", "4e", 0.185, 0.64, 0.176], ["H", "4e", 0.213, 0.691, 0.512], ["H", "4e", 0.224, 0.004, 0.374], ["H", "4e", 0.381, 0.7, 0.39], ["H", "4e", 0.412, 0.509, 0.614], ["H", "4e", 0.471, 0.07, 0.642], ["C", "4e", 0.0553, 0.5076, 0.7219], ["C", "4e", 0.1484, 0.1984, 0.1026], ["C", "4e", 0.2575, 0.7115, 0.1941], ["C", "4e", 0.2691, 0.6879, 0.5981], ["C", "4e", 0.3111, 0.2217, 0.3444], ["C", "4e", 0.3681, 0.747, 0.8149], ["C", "4e", 0.3883, 0.5846, 0.6609], ["C", "4e", 0.4491, 0.6212, 0.7942], ["O", "4e", 0.0495, 0.0212, 0.7839], ["O", "4e", 0.0977, 0.1908, 0.5285], ["O", "4e", 0.3563, 0.1573, 0.9099]]}}, "values": {"formation_energy_eV_per_atom": -0.267, "energy_above_hull_meV_per_atom": 342, "cohesive_energy_eV_per_atom": 5.28, "band_gap_eV": 3.67, "gap_is_direct": false, "least_direct_gap_eV": 3.68, "density_g_per_cm3": 2.0, "volume_Å3_per_atom": 11.37, "magnetic_order": "none", "covalent_groups_of_non_metals_per_formula_unit": {"C5H5": 1, "CO": 3}, "dimensions_of_bonding": 0, "is_polar": false, "nearest_neighbours_Å": {"H–C": 1.08, "C–O": 1.15, "Mo–H": 1.71}, "neighbours": {"Mo": "1 H at 1.71 Å and 8 C (3 at 1.95 to 1.98 and 5 at 2.34 to 2.38 Å)", "H1, H2, H4, H5 and H6": "1 C at 1.08 Å", "H3": "1 Mo at 1.71 Å", "C1, C2 and C5": "1 O at 1.15 to 1.16 Å and 1 Mo at 1.95 to 1.98 Å (O–C–Mo 178°)", "C3, C4, C6, C7 and C8": "1 H at 1.08 Å, 2 C at 1.42 to 1.43 Å (C–C–C 108°) and 1 Mo at 2.34 to 2.38 Å", "O1, O2 and O3": "1 C at 1.15 to 1.16 Å"}, "lowest_mixture_of_other_formulas": [{"formula": "C", "share_of_atoms": 0.389}, {"formula": "CH4", "space_group": "I-43m", "share_of_atoms": 0.278, "formation_energy_eV_per_atom": -0.258, "structure_is_from": "the Materials Project"}, {"formula": "H2O", "space_group": "R-3", "share_of_atoms": 0.167, "formation_energy_eV_per_atom": -1.067, "structure_is_from": "the Materials Project"}, {"formula": "MoO2", "space_group": "P2_1/c", "share_of_atoms": 0.167, "formation_energy_eV_per_atom": -2.156, "structure_is_from": "the Materials Project"}], "energy_above_that_mixture_meV_per_atom": 342}, "measured": ["Measured at 173 K: a = 11.145 Å, b = 7.586 Å, c = 11.617 Å and β = 117.94° (Burchell et al., Dalton Transactions, 2009; COD 7001751). The relaxed volume is 5.6% smaller. In the measured cell, the relaxed fractional coordinates put every atom but H within 0.11 Å of its measured place, and every H within 0.30 Å. A measured place of H is often rough, above all where it was found with X-rays, which hardly see H and put it too near the atom that it is bonded to."], "notes_on_the_results": {"notes": ["DFT reaches this structure both by itself and after a learned potential has taken the relaxation's first steps. No distortion of lower symmetry was looked for, except any that an order of spins or orbitals brings, so the crystal may be unstable against one.", "Its volume ends 6% smaller than in the measured structure from which it began. The calculation leaves out thermal and zero-point expansion.", "The strongest bonds, judged by their lengths, form separate MoH₆C₈O₃ groups, and the shortest contact between those is H–O at 2.31 Å. Between atoms other than H it is O–O at 3.07 Å.", "No moments survive from a start with parallel spins.", "The band gap is indirect, from the zone-boundary point k = (0.5, 0, 0) to Γ. The least direct gap lies at Γ. Here k is in the reciprocal axes of the conventional cell."]}, "run_times": {"relaxation_and_ground_state": ["The learned potential PET-MAD, first guess at the structure, which DFT may not use (72 atoms): 36 s on 4 vCPUs (Intel Xeon).", "r²SCAN+rVV10 single point, 2 runs (72 atoms, 12 k-points, spin-polarised): 12 to 32 s each on 16 vCPUs.", "r²SCAN+rVV10 relaxation, 3 runs (72 atoms): from 23 s (9 k-points, 11 steps) to 38 s (48 k-points, 2 steps) on 16 vCPUs, summing to 96 s.", "r²SCAN+rVV10 single point with band energies, 2 runs (72 atoms, 18 k-points): 9 s (bands at 11 k-points) and 26 s (bands at 60 k-points) on 16 vCPUs (AMD EPYC).", "Together these used 49 vCPU-minutes."]}}